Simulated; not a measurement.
{"series": "Ni(CH2CHCH2)2* → Ni(CH2CHCH2)* + CH2CHCH2* on NiSi₂(111)", "what_changes": "the layer that covers the face", "about": "These values are gathered from the members' own records, and the series may have further members that aren't given here. A pair of members is compared in the methods that have both. The methods disagree on it if two put it in opposite orders, each by more than any stated margin, and it's otherwise too close to tell if one is within that margin. Signs are counted likewise. A percentage is null where the mean size is within the margin. Agreement between methods doesn't show that they're right.", "quantities": [{"quantity": "the top above the free molecule, in eV", "methods_and_checks": ["Plane-wave PAW DFT. rev-vdW-DF2 made the structures and vibrations, from starts that learned potentials proposed, and r²SCAN+rVV10, optB88-vdW and RPBE are single points on those structures. optB88-vdW is close kin to rev-vdW-DF2, so their agreement shows little. RPBE has no dispersion, so it binds large fragments too weakly, to the slab and to each other. A star marks what is adsorbed. Energies are electronic, with no zero-point energy unless they say so. PET-MAD ran with D3 dispersion. A covered cell keeps its whole layer, and no barrier to getting through that is counted. Against 15 barriers of small molecules on Ru, Rh, Ir and NiAl, derived from measurements (three are those of functionals that match molecular beams, one of them RPBE), the mean absolute error was 0.41 eV (46% of the mean size) in rev-vdW-DF2, 0.50 (55%) in r²SCAN+rVV10, 0.35 (39%) in optB88-vdW and 0.16 (18%) in RPBE. On average rev-vdW-DF2 put the 7 from the gas 0.56 eV (77%) too low, the 5 splittings on the surface 0.29 eV (31%) too low and the 3 recombinations 0.28 eV (22%) too high. In rev-vdW-DF2, 29 differences between them of over 0.2 eV (0.87 on average) were 58% off, and 86% had the right sign. So rev-vdW-DF2 missed our pass mark (0.2 eV and 25%, with differences under 50% off and 85% right in sign). RPBE met it. Trends between faces are barely tested. No measured case had a halogen, a precursor or a large ligand, or was on Mo or a silicide. That check is of clean faces. Among spectators only two values were checked, water's binding among O on Ru and CO's barrier to burning among O on Rh (with 0.44 of a layer, against the measured 0.5), and the mean absolute error was 0.18 eV (20% of the mean size) in rev-vdW-DF2, 0.33 (37%) in r²SCAN+rVV10, 0.18 (21%) in optB88-vdW and 0.27 (30%) in RPBE. These are too few for a pass."], "members": [{"member": "none", "rev-vdW-DF2": -2.73, "r²SCAN+rVV10": -3.03, "optB88-vdW": -2.83, "RPBE": -1.44}, {"member": "N(CH3)2*, 3 in the cell, or 2.6 a nm²", "rev-vdW-DF2": -1.82, "r²SCAN+rVV10": -2.1, "optB88-vdW": -1.96, "RPBE": 0.39}, {"member": "CH2CHCH2*, 6 in the cell, or 5.2 a nm²", "note": "Its own record lists doubts. ", "rev-vdW-DF2": 0.19, "r²SCAN+rVV10": -0.02, "optB88-vdW": -0.08, "RPBE": 2.26}, {"member": "CH3*, 6 in the cell, or 5.2 a nm²", "note": "Its own record lists doubts.", "rev-vdW-DF2": -1.19, "r²SCAN+rVV10": -1.44, "optB88-vdW": -1.34, "RPBE": 0.84}, {"member": "I*, 6 in the cell, or 5.2 a nm²", "rev-vdW-DF2": -1.58, "r²SCAN+rVV10": -1.8, "optB88-vdW": -1.66, "RPBE": 0.67}, {"member": "Cl*, 9 in the cell, or 7.8 a nm²", "note": "Its own record lists doubts. ", "rev-vdW-DF2": 0.45, "r²SCAN+rVV10": 0.43, "optB88-vdW": 0.26, "RPBE": 2.22}, {"member": "H*, 9 in the cell, or 7.8 a nm²", "note": "Its own record lists doubts.", "rev-vdW-DF2": -1.24, "r²SCAN+rVV10": -1.23, "optB88-vdW": -1.16, "RPBE": 0.25}, {"member": "Ni*, 18 in the cell, or 15.6 a nm²", "note": "The Ni–C distance is already 2.62 Å in the minimum before this saddle, which is past what counts as a bond. Its own record lists doubts.", "rev-vdW-DF2": -2.4, "r²SCAN+rVV10": -2.71, "optB88-vdW": -2.37, "RPBE": -0.82}, {"member": "Si*, 18 in the cell, or 15.6 a nm²", "rev-vdW-DF2": -1.85, "r²SCAN+rVV10": -1.95, "optB88-vdW": -1.95, "RPBE": -0.48}], "agreement": {"margin": 0.05, "all methods but RPBE": {"on_each_member's_sign": {"agree": 8, "disagree": 1}, "on_each_pair's_order": {"agree": 34, "disagree": 0, "too_close_to_tell": 2}}, "all methods": {"on_each_member's_sign": {"agree": 4, "disagree": 5}, "on_each_pair's_order": {"agree": 31, "disagree": 4, "too_close_to_tell": 1}}, "r²SCAN+rVV10 against rev-vdW-DF2": {"on_each_member's_sign": {"agree": 8, "disagree": 0, "too_close_to_tell": 1}, "on_each_pair's_order": {"agree": 34, "disagree": 0, "too_close_to_tell": 2}, "mean_difference": -0.187, "mean_absolute_difference_as_percent_of_the_mean_size": 12.6, "mean_absolute_difference_in_changes_between_members_as_percent_of_their_mean_size": 11.3}, "optB88-vdW against rev-vdW-DF2": {"on_each_member's_sign": {"agree": 8, "disagree": 1}, "on_each_pair's_order": {"agree": 34, "disagree": 0, "too_close_to_tell": 2}, "mean_difference": -0.102, "mean_absolute_difference_as_percent_of_the_mean_size": 8.5, "mean_absolute_difference_in_changes_between_members_as_percent_of_their_mean_size": 10.0}, "RPBE against rev-vdW-DF2": {"on_each_member's_sign": {"agree": 5, "disagree": 4}, "on_each_pair's_order": {"agree": 31, "disagree": 2, "too_close_to_tell": 3}, "mean_difference": 1.78, "mean_absolute_difference_as_percent_of_the_mean_size": 119.4, "mean_absolute_difference_in_changes_between_members_as_percent_of_their_mean_size": 35.6}}}]}